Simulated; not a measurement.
{"formula": "GdCBr", "space_group": "C2/m", "property": "Mössbauer parameters", "of": {"nucleus": "155Gd"}, "method": {"name": "r²SCAN+rVV10", "program": "dft", "known_error": "In our tests its isomer shifts missed 17 measured ones by 0.02 mm/s on average, of a range of 0.7."}, "notes": ["The parameters are for atoms at rest. Velocities are for the γ ray of 86.5 keV. The coupling is eQVzz, for the ground level's tabulated quadrupole moment Q of +1270 mb (Stone, IAEA, INDC(NDS)-0833, 2021).", "The isomer shift is against a source in SmPd₃, from the density at the nucleus by a straight line that is fitted to the measured shifts of 17 sites. Thirteen of those sites are in closely related silicides, and none is in an oxide. In our tests on three metals, Vzz was 0.4 to 1.6 times the measured one.", "Spin–orbit coupling is left out, which can move the gradients at and beside Gd. In our tests it moved some heavy elements' by next to nothing, and Bi's in Bi₂Se₃ by over half.", "The gradients are those of the magnetic state, whose order, uneven filling of the orbitals or slight distortion can give a site a gradient or an asymmetry that the structure's symmetry forbids.", "The remaining notes are on the crystal's structure and ground state.", "Without a U, r²SCAN+rVV10 can turn an insulating oxide or halide with moments into a metal."], "caution": "The crystal's structure or ground state is in some doubt; see the notes after the results.", "structure": {"cell": {"a": 7.033, "b": 3.83, "c": 9.888, "beta": 94.62}, "sites": [["Gd", "4i", 0.144, 0, 0.1496], ["C", "4i", 0.4257, 0, 0.0373], ["Br", "4i", 0.1761, 0, 0.6598]], "relaxed_in": "r²SCAN+rVV10", "starting_structure": "a calculated one from the Materials Project"}, "values": {"sites": {"Gd": {"isomer_shift_mm_per_s": 0.59, "quadrupole_coupling_mm_per_s": -5.67, "Vzz_1e21_V_per_m2": -12.9, "asymmetry": 0.16, "Vzz_axis": "towards a neighbouring C"}}}, "ground_state": {"method": "r²SCAN+rVV10", "program": "dft", "energy_above_hull_meV_per_atom": 0, "magnetic_order": "antiferromagnetic"}, "notes_on_the_results": {"notes": ["No hyperfine field is given, since in our tests at Eu and Gd its contact part was 3 to 8 times the whole measured field.", "The remaining notes are on the crystal's structure and ground state.", "r²SCAN+rVV10 can choose the wrong magnetic order in a metal."]}, "run_times": {"this_property": ["r²SCAN+rVV10 single point with electric field gradients, 2 runs (12 atoms, spin-polarised): 37 s (336 k-points) and 70 s (700 k-points) on 16 vCPUs (AMD EPYC)."]}}